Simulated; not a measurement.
{"formula": "RhPS", "space_group": "Pca2_1", "property": "effective masses", "method": {"name": "r²SCAN without spin–orbit coupling or phonons, as the bare bands' conductivity masses, averaged over each edge's carriers at 300 K", "program": "The DFT code and BoltzTraP2 26.3.1", "known_error": "We have no test on the edges of a gap that may lie between d levels, whose masses depend strongly on the functional."}, "notes": ["A carrier's mass is the harmonic mean over directions.", "The distance to the next band is the least at one k-point, among the states within 0.1 eV of the edge.", "Coordinates of k are in the reciprocal axes of the conventional cell.", "The remaining notes are on the crystal's structure and ground state.", "The gap in r²SCAN is typically 20 to 30% too narrow, by our tests."], "structure": {"cell": {"a": 5.661, "b": 5.698, "c": 5.641}, "sites": [["Rh", "4a", 0.0091, 0.2408, 0], ["P", "4a", 0.1094, 0.1342, 0.387], ["S", "4a", 0.1096, 0.6431, 0.1043]], "relaxed_in": "r²SCAN", "starting_structure": "a calculated one from the Open Quantum Materials Database"}, "values": {"electron_mass_mₑ": 0.61, "electron_masses_by_direction_mₑ": {"along c": 0.45, "along a": 0.56, "along b": 1.1}, "electron_density_of_states_mass_mₑ": 1.6, "effective_density_of_conduction_states_at_300_K_per_cm3": 5.1e+19, "conduction_bottom_at": "near k = (0.4, 0.5, 0.4)", "distance_to_the_next_conduction_band_eV": 0.06, "hole_mass_mₑ": 0.67, "hole_masses_by_direction_mₑ": {"along a": 0.6, "along c": 0.68, "along b": 0.73}, "hole_density_of_states_mass_mₑ": 2.6, "effective_density_of_valence_states_at_300_K_per_cm3": 1.1e+20, "valence_top_at": "near k = (0.41, 0.44, 0)", "distance_to_the_next_valence_band_eV": 0.0}, "ground_state": {"method": "r²SCAN", "program": "dft", "energy_above_hull_meV_per_atom": 0, "magnetic_order": "none"}, "run_times": {"this_property": ["r²SCAN single point with band energies, 2 runs (12 atoms, 54 k-points): 10 s (bands at 2 k-points) and 16 s (bands at 63 k-points) on 4 vCPUs (AMD EPYC).", "r²SCAN single point with band energies, 5 runs (12 atoms, 54 k-points): from 14 s (bands at 237 k-points) to 37 s (bands at 272 k-points) on 16 vCPUs (AMD EPYC), summing to 1.7 min.", "BoltzTraP2, band interpolation and Boltzmann transport (12 atoms, 8 bands, 780 irreducible k-points): 29 s on 4 vCPUs (AMD EPYC).", "Together these used 31 vCPU-minutes."]}}